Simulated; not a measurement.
{"formula": "Er2OS2", "space_group": "P2_1/c", "property": "lattice thermal conductivity", "of": {"temperature_K": 600}, "method": {"name": "the phonons' Boltzmann equation with three-phonon, four-phonon and isotope scattering, and wave-like tunnelling between branches, on forces from r²SCAN", "program": "Our DFT code, phono3py 4.13 and FourPhonon 1.3, with our own scripts for the force constants", "known_error": "In our test of r²SCAN near 300 K on 44 crystals that are bonded in three dimensions, it lay typically 13% above single crystals' measured values and 50% above polycrystals', and one in ten was off by a factor of 2."}, "notes": ["The crystal is taken as perfectly ordered, and any mixing of its elements on one kind of site, as in a solid solution, would usually lower the conductivity, and greatly if their masses differ widely.", "The conductivity is a mean over directions, for the perfect lattice as it is at 0 K, whether or not that survives to this temperature.", "The force constants were fitted to the forces in 70 randomly displaced supercells, with Born charges found by perturbation theory in our DFT code with r²SCAN.", "The strongest bonds set the cubic forces' share, which says little of a loosely held atom.", "The carriers' medians are weighted by the heat that each mode carries, and that of the free path needn't be the product of the other two. These medians follow whichever modes still carry the heat, so more scattering can raise them.", "Branches are counted from the lowest at each wavevector.", "The phonons' mesh has 343 wavevectors, and a listed mode's share of the heat is that of all its equivalent wavevectors together. The modes nearest Γ also stand for the longer waves that the mesh misses, so their shares, and those of the lowest frequencies, depend on the mesh.", "Tunnelling between branches is in the conductivity, and is left out of the shares of the heat and of the medians.", "The 4f levels of Er, which scatter phonons and hold heat in a real crystal, are left out.", "An element's sites are numbered in the order in which the structure lists them.", "Wavevectors q are in the reciprocal axes of the conventional cell.", "Our tests of these vibrations against measurement had no crystal with a partly filled 4f shell in the core.", "The remaining notes are on the crystal's structure and ground state.", "Er is calculated as trivalent, with its 4f electrons held in the core, so their moment and levels are left out. Its PAW file is pslibrary's, regenerated with an added f projector that was set by agreement with VASP.", "The gap in r²SCAN is usually too narrow, but the 4f levels that are left out, above all Pr's and Tb's, can really lie inside a wide gap, and make the real one narrower still."], "structure": {"cell": {"a": 8.181, "b": 6.801, "c": 6.789, "beta": 99.55}, "sites": [["Er", "4e", 0.0753, 0.1453, 0.3236], ["Er", "4e", 0.3608, 0.5534, 0.2501], ["O", "4e", 0.1164, 0.087, 0.6499], ["S", "4e", 0.1809, 0.6321, 0.5786], ["S", "4e", 0.4242, 0.2227, 0.4694]], "relaxed_in": "r²SCAN", "starting_structure": "a calculated one from the Materials Project"}, "values": {"conductivity_W_per_m_K": 2.0, "conductivity_by_axis_W_per_m_K": {"a": 1.8, "b": 2.2, "c": 1.9}, "principal_conductivities_W_per_m_K": [1.7, 2.0, 2.2], "isotopically_pure_conductivity_W_per_m_K": 2.0, "conductivity_in_100_nm_grains_W_per_m_K": 1.6, "conductivity_by_axis_within_one_100_nm_grain_W_per_m_K": {"a": 1.4, "b": 1.8, "c": 1.6}, "frequency_below_which_heat_is_carried_in_100_nm_grains_cm-1": {"50%": 53, "90%": 164}, "percent_of_heat_by_the_lowest_three_branches_in_100_nm_grains": 63, "lattice_thermal_diffusivity_mm2_per_s": 0.91, "isochoric_heat_capacity_MJ_per_m3_K": 2.15, "heat_carriers": {"median_free_path_nm": 20, "median_speed_km_per_s": 2.2, "median_lifetime_ps": 7.9, "percent_of_heat_capacity_that_carries_half_the_heat": 0.67}, "frequency_below_which_heat_is_carried_cm-1": {"50%": 44, "90%": 137}, "percent_of_heat_by_frequency_cm-1": {"0 to 25": 17, "25 to 50": 40, "50 to 75": 18, "75 to 100": 7, "100 to 125": 6, "125 to 150": 3, "150 to 175": 1, "175 to 200": 1, "200 to 225": 1, "225 to 250": 1, "over 250": 4}, "percent_of_heat_by_branch": {"1": 24, "2": 24, "3": 23, "4": 2, "5": 2, "6": 1, "7 to 60": 23}, "modes_that_carry_the_most_heat": [{"branch": 3, "at": "q = (0, 1/7, 0)", "equivalent_wavevectors": 2, "frequency_cm-1": 33, "speed_km_per_s": 4.6, "lifetime_ps": 25, "percent_of_heat": 4.2}, {"branch": 3, "at": "q = (1/7, 0, 0)", "equivalent_wavevectors": 2, "frequency_cm-1": 26, "speed_km_per_s": 4.4, "lifetime_ps": 21, "percent_of_heat": 2.5}, {"branch": 3, "at": "q = (1/7, 1/7, 0)", "equivalent_wavevectors": 4, "frequency_cm-1": 44, "speed_km_per_s": 4.3, "lifetime_ps": 11, "percent_of_heat": 2.5}, {"branch": 3, "at": "q = (0, 1/7, 1/7)", "equivalent_wavevectors": 4, "frequency_cm-1": 48, "speed_km_per_s": 4.6, "lifetime_ps": 9.0, "percent_of_heat": 2.4}, {"branch": 3, "at": "q = (0, 0, 1/7)", "equivalent_wavevectors": 2, "frequency_cm-1": 33, "speed_km_per_s": 4.4, "lifetime_ps": 15, "percent_of_heat": 2.2}, {"branch": 1, "at": "q = (1/7, 0, 0)", "equivalent_wavevectors": 2, "frequency_cm-1": 15, "speed_km_per_s": 2.5, "lifetime_ps": 53, "percent_of_heat": 1.9}, {"branch": 2, "at": "q = (1/7, 1/7, 0)", "equivalent_wavevectors": 4, "frequency_cm-1": 24, "speed_km_per_s": 2.6, "lifetime_ps": 22, "percent_of_heat": 1.8}, {"branch": 1, "at": "q = (1/7, 1/7, 0)", "equivalent_wavevectors": 4, "frequency_cm-1": 22, "speed_km_per_s": 2.5, "lifetime_ps": 23, "percent_of_heat": 1.7}], "heat_capacity_weighted_anharmonic_linewidth_percent_of_frequency": 3.4, "cubic_forces_at_classical_thermal_displacements_percent_of_harmonic": 22, "four_phonon_percent_of_heat_carrying_phonons_scattering": 9, "tunnelling_percent_of_conductivity": 16}, "ground_state": {"method": "r²SCAN", "program": "our DFT code", "energy_above_hull_meV_per_atom": 16, "magnetic_order_without_4f_moments": "none"}, "notes_on_the_results": {"notes": ["The direction of the lowest principal value lies 22° from the normal to b and c.", "The conductivity would be 8% higher without four-phonon scattering, and unchanged in the relaxation-time approximation.", "Our own correction for the longest sound waves, which phono3py's mesh samples poorly, gives 13% of the conductivity.", "The grains' walls are taken to scatter every phonon. The conductivity in grains includes 0.31 W/(m K) of tunnelling, which was calculated again with the walls' scattering added to the modes' widths. The values by axis within one grain include tunnelling.", "Tunnelling isn't calculated again for the mean values without four-phonon scattering and with one isotope of each element, but is held at 0.31 W/(m K).", "By the fitted force constants, the lowest optical mode at Γ is 66 cm⁻¹, with 88% of its kinetic energy on Er (52% on Er2 and 35% on Er1) and 11% on S; and the lowest mode of the waves that double the cell, at q = (1/2, 0, 0), is 47 cm⁻¹, moving the atoms mostly along c, with 85% of its kinetic energy on Er (69% on Er2 and 16% on Er1) and 14% on S (12% on S2). A mode can be low because its atoms are heavy, so these shares needn't show which atom is held most loosely.", "A separate calculation of its harmonic spectrum, by frozen waves, found no imaginary mode at its own wavevectors."]}, "run_times": {"this_property": ["Drawing of randomly displaced supercells: 3 s on 4 vCPUs (AMD EPYC).", "Our DFT code, r²SCAN single point, 70 runs: from 9 s (60 atoms, 4 k-points) to 52 s (100 atoms, 2×2×2 k-mesh) on 16 vCPUs (AMD EPYC), summing to 18 min.", "Our DFT code, r²SCAN single point, 4 runs (80 atoms, 2 k-points): 20 to 24 s each on 4 vCPUs (AMD EPYC), summing to 88 s.", "Our DFT code, r²SCAN DFPT permittivity and Born charges with their ground state (20 atoms, 30 k-points, 96-point k-mesh for the field's response in a reduced basis): 3.1 min on 16 vCPUs (AMD EPYC).", "phono3py and FourPhonon, phonon Boltzmann transport with three-phonon scattering and randomly sampled four-phonon processes, after a fit of force constants to given forces (20 atoms, 343 three-phonon q-points): 7.2 min on 16 vCPUs (AMD EPYC).", "Together these used 7.7 vCPU-hours."]}}